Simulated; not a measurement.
{"formula": "C8H6BCl2N", "space_group": "P-1", "property": "orbital make-up of the electronic states", "method": {"name": "r²SCAN+rVV10, with Löwdin's projections of the states", "program": "our DFT code", "known_error": "In our tests on 61 crystals, our DFT code and VASP agreed within 0.05 eV on a centre and 1 point on a share nine times in ten, but another choice of orbitals often changes a share by 10 to 60% of itself, and typically moves a centre by 0.1 eV, or by 0.3 for an early metal's d and 0.7 for a metal's p."}, "notes": ["Our DFT code projects the states on free atoms' orbitals, made orthogonal by Löwdin's method, and our own script averages over energy, so counts and shares are approximate.", "A shell's centre is the mean energy of the middle 80% of its filled states, over all its element's atoms, and its marks are the means around their 10% and 90% points. Its count includes its share of the bonds, so a formally empty shell has one too.", "Energies are from the valence-band top, and states are counted down to −12 eV. A shell may have gaps between its marks, so its centre is a mean and needn't be a level. Weight in a distant band can pull a mark far out, and the centre too.", "The shares of the highest filled and the lowest empty state are means over any states that are degenerate with them. Those within 0.3 eV can differ, since a flatter band nearby can outweigh that state.", "The rest of the states lies in shells that aren't named, such as most elements' outer s, or in no orbital, as between the atoms.", "The remaining notes are on the crystal's structure and ground state.", "In a crystal of molecules, the gap in r²SCAN+rVV10 was typically 35 to 45% narrower than by G₀W₀ in our tests."], "caution": "Some of these results are doubtful; see the notes after them.", "values": {"filled_shells": {"C 2p": {"electrons_per_atom": 2.8, "centre_eV": -4.79, "lower_mark_eV": -9.1, "upper_mark_eV": -0.8}, "H 1s": {"electrons_per_atom": 0.7, "centre_eV": -6.01, "lower_mark_eV": -9.8, "upper_mark_eV": -3.4}, "B 2p": {"electrons_per_atom": 1.8, "centre_eV": -4.2, "lower_mark_eV": -9.3, "upper_mark_eV": -0.4}, "N 2p": {"electrons_per_atom": 3.4, "centre_eV": -6.34, "lower_mark_eV": -10.5, "upper_mark_eV": -2.4}, "Cl 3p": {"electrons_per_atom": 5.1, "centre_eV": -3.18, "lower_mark_eV": -6.5, "upper_mark_eV": -1.2}}, "shares_within_0.3_eV_of_the_valence_band_top_percent": {"C 2p": 80, "Cl 3p": 17, "B 2p": 2, "N 2p": 1, "the rest": 1}, "shares_within_0.3_eV_of_the_conduction_band_bottom_percent": {"C 2p": 91, "Cl 3p": 4, "the rest": 5}, "shares_of_the_highest_filled_state_percent": {"C 2p": 87, "Cl 3p": 12, "the rest": 1}, "shares_of_the_lowest_empty_state_percent": {"C 2p": 92, "Cl 3p": 3, "the rest": 5}}, "structure": {"cell": {"a": 7.229, "b": 8.137, "c": 14.331, "alpha": 88.9, "beta": 76.92, "gamma": 88.52}, "sites": [["C", "2i", 0.0378, 0.4149, 0.1601], ["C", "2i", 0.0468, 0.5874, 0.1673], ["C", "2i", 0.1342, 0.3375, 0.0793], ["C", "2i", 0.1455, 0.681, 0.0944], ["C", "2i", 0.1946, 0.1023, 0.3263], ["C", "2i", 0.1863, 0.9289, 0.3314], ["C", "2i", 0.2232, 0.1919, 0.4005], ["C", "2i", 0.2096, 0.8469, 0.412], ["C", "2i", 0.2779, 0.2208, 0.5549], ["C", "2i", 0.2877, 0.8792, 0.5917], ["C", "2i", 0.3059, 0.1597, 0.6395], ["C", "2i", 0.3113, 0.9886, 0.659], ["C", "2i", 0.3378, 0.7188, 0.9401], ["C", "2i", 0.3766, 0.3799, 0.9005], ["C", "2i", 0.44, 0.6629, 0.8548], ["C", "2i", 0.4622, 0.493, 0.8341], ["H", "2i", 0.0293, 0.3527, 0.768], ["H", "2i", 0.0498, 0.6533, 0.7812], ["H", "2i", 0.151, 0.8132, 0.0985], ["H", "2i", 0.1737, 0.1661, 0.2625], ["H", "2i", 0.1606, 0.863, 0.2707], ["H", "2i", 0.2275, 0.3246, 0.3976], ["H", "2i", 0.2776, 0.3513, 0.5386], ["H", "2i", 0.3309, 0.2445, 0.6925], ["H", "2i", 0.3373, 0.9468, 0.7272], ["H", "2i", 0.3241, 0.8483, 0.9572], ["H", "2i", 0.4494, 0.5452, 0.2341], ["H", "2i", 0.4903, 0.2487, 0.1981], ["B", "2i", 0.2528, 0.4336, 0.996], ["B", "2i", 0.2486, 0.9386, 0.4967], ["N", "2i", 0.2491, 0.1189, 0.4842], ["N", "2i", 0.2453, 0.6128, 0.0103], ["Cl", "2i", 0.1056, 0.1253, 0.0762], ["Cl", "2i", 0.1874, 0.6337, 0.4129], ["Cl", "2i", 0.3125, 0.6705, 0.619], ["Cl", "2i", 0.4221, 0.1728, 0.8714]], "relaxed_in": "r²SCAN+rVV10", "starting_structure": "a measured one from the Crystallography Open Database"}, "ground_state": {"method": "r²SCAN+rVV10", "program": "our DFT code", "energy_above_hull_meV_per_atom": 320, "magnetic_order": "none"}, "notes_on_the_results": {"notes": ["What a shell has below the lowest energy that is counted, as in the 2s bands of N, O and F, is left out, so its count can be short. That limit may run through a band here, so the marks and centres of N 2p may depend on it.", "The remaining notes are on the crystal's structure and ground state.", "Its volume ends 5% smaller than in the measured structure from which it began. The calculation leaves out thermal and zero-point expansion."]}, "run_times": {"this_property": ["Our DFT code, r²SCAN+rVV10 single point with density of states (72 atoms, 36 k-points, 224-point k-mesh for the density of states): 5.5 min on 16 vCPUs (Intel Xeon)."]}}